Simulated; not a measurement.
{"formula": "YNiZn", "space_group": "Pmma", "property": "electric field gradients and quadrupole couplings", "method": {"name": "r²SCAN", "program": "our DFT code", "known_error": "In our tests on 74 crystals, 83 quadrupole couplings of various elements lay typically 10% from the measured ones, and within 25% four times in five, though small ones can be far off."}, "notes": ["The gradients are for atoms at rest. Vzz is the tensor's principal value of largest size. A coupling is the size of eQVzz/h, for the isotope's tabulated quadrupole moment Q (Stone, IAEA, INDC(NDS)-0833, 2021). A site's number counts its element's sites in the structure's order."], "caution": "Some of these results are doubtful; see the notes after them.", "structure": {"cell": {"a": 12.123, "b": 3.81, "c": 6.962}, "sites": [["Y", "2e", 0.25, 0, 0.13], ["Y", "4i", 0.0442, 0, 0.7448], ["Ni", "2e", 0.25, 0, 0.5481], ["Ni", "4j", 0.0912, 0.5, 0.0484], ["Zn", "2f", 0.25, 0.5, 0.7833], ["Zn", "4j", 0.1363, 0.5, 0.419]], "relaxed_in": "r²SCAN", "starting_structure": "a calculated one from the Alexandria database"}, "values": {"sites": {"Y1": {"Vzz_1e21_V_per_m2": 2.17, "asymmetry": 0.77}, "Y2": {"Vzz_1e21_V_per_m2": 3.78, "asymmetry": 0.92}, "Ni1": {"Vzz_1e21_V_per_m2": -1.92, "asymmetry": 0.8, "isotope": "61Ni", "quadrupole_coupling_size_MHz": 7.51, "highest_NQR_line_MHz": 4.13}, "Ni2": {"Vzz_1e21_V_per_m2": 4.37, "asymmetry": 0.74, "isotope": "61Ni", "quadrupole_coupling_size_MHz": 17.1, "highest_NQR_line_MHz": 9.3}, "Zn1": {"Vzz_1e21_V_per_m2": 2.05, "asymmetry": 0.17, "Vzz_axis": "along a", "isotope": "67Zn", "quadrupole_coupling_size_MHz": 6.05, "highest_NQR_line_MHz": 1.81}, "Zn2": {"Vzz_1e21_V_per_m2": 3.28, "asymmetry": 0.07, "Vzz_axis": "at 74° to its shortest bond (to Ni)", "isotope": "67Zn", "quadrupole_coupling_size_MHz": 9.67, "highest_NQR_line_MHz": 2.9}}}, "ground_state": {"method": "r²SCAN", "program": "our DFT code", "energy_above_hull_meV_per_atom": 15, "magnetic_order": "none"}, "notes_on_the_results": {"notes": ["The gradient at Ni1 and Ni2 is less sure than the known error says. In our repeats of gradients over 0.3 × 10²¹ V/m² that passed our other checks, our DFT code's and VASP's sizes differed by over a quarter at 17 of 48 sites of Ni and 12 of 44 of Ir, against 4% of all others.", "At Y1, Y2, Ni1 and Ni2, a coarser mesh of k-points may change the gradient by up to a quarter, or by 0.04 × 10²¹ V/m² where it is small.", "Where the asymmetry is near 1, Vzz's sign and axis say little.", "The remaining notes are on the crystal's structure and ground state.", "The crystal lies 15 meV per atom above another structure of this formula, one built by analogy with a form of YPdZn, in space group Pnma."]}, "run_times": {"this_property": ["Our DFT code, r²SCAN single point with electric field gradients, 2 runs (18 atoms): 15 s (270 k-points) and 28 s (616 k-points) on 16 vCPUs (AMD EPYC)."]}}